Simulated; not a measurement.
{"material": "amorphous As₂₈In₁₉Te₅₃", "family": "selector and phase-change alloys", "design": {"base": "Te", "second": "In", "second_percent": 19, "third": "As", "third_percent": 28, "fourth": null, "fourth_percent": 0}, "nominal_atomic_percent": {"As": 28.0, "In": 19.0, "Te": 53.0}, "method": "One cell of this glass, which learned potentials quenched from the melt and DFT then relaxed. One cell's values scatter about the glass's. The melts were cooled under a load, which was chosen to bring six trial glasses near their measured densities. So fast a quench leaves more disorder than a real glass has, and the composition may really crystallise or unmix. VASP then calculated the cells in r²SCAN+rVV10 at one k-point, without spin. A cell counts as relaxed if no force is over 0.15 eV/Å. A learned potential proposes how the ions follow a strain or a field, and directions in which it slides are pinned. That can leave one cell's modulus a fifth too high. The moduli are Voigt's averages, an upper bound. Neighbours are counted within 0.4 Å of the sum of their covalent radii but not across four-membered rings, and their means are over the atoms. The mean bond length averages each kind of bond's median. The formation energy is from the elements' crystals and molecules, whose runs had their own cutoff and k-meshes, with no correction. The electrons' responses are plain r²SCAN's. The spectrum is of independent electrons on a finer mesh, with the empty bands raised by HSE06's shift. Tauc's line is fitted where α is 100,000 to 400,000 per cm. The index is at 1550 nm, from that spectrum alone. The index leaves out the defects' absorption, below the Tauc gap or under 0.25 eV in r²SCAN. A nearly gapless cell's index can be a fifth from the others'.", "check_against_measurements": {"summary": "Against measurements on chalcogenide films and glasses, this method's mean error, and its root-mean-square error in a change, were: density 3% low and 4% (32 cases, and 1 with no value); Young's modulus 14% low and 20% (32 cases); index 7% high and 11% (18 cases); dielectric constant κ 4% high and 24% (8 cases, and 2 with no value); Tauc gap 22% low and 29% (27 cases). Over amorphous materials of all sorts, they were 1% high and 2% for 50 bond lengths, and 1% high and 13% for 53 coordination numbers. Between like materials the Tauc gap did no better than predicting no change. There were too few cases to judge dielectric constant κ. No formation energy or thermal conductivity was compared.", "properties": {"density": {"bar": "met", "least_change_taken_as_resolved": "10%"}, "Young's modulus": {"bar": "missed, with an error in a change of 20%, against a bar of 13% and 44% for predicting no change", "least_change_taken_as_resolved": "22%"}, "refractive index": {"bar": "missed, with an error in a change of 11%, against a bar of 3.5% and 22% for predicting no change", "least_change_taken_as_resolved": "13%"}, "mean bond length": {"bar": "missed, with an error in a change of 2.7% among films, against a bar of 2% and 22% for predicting no change", "least_change_taken_as_resolved": "4%"}, "mean coordination number": {"bar": "missed, with an error in a change of 13% (15% among films), against a bar of 10% and 69% for predicting no change", "least_change_taken_as_resolved": "17%"}}, "failed": {"Tauc gap, between like materials": "an error in a change of 29%, against a bar of 9% and 24% for predicting no change"}}, "atoms_in_the_cell": {"As": 29, "In": 19, "Te": 54}, "density_g_per_cm3": 5.42, "youngs_modulus_gpa": 20.424, "mean_coordination": 2.98, "mean_bond_length_angstrom": 2.752, "formation_energy_ev_per_atom": -0.074, "static_dielectric_constant": 23.804, "refractive_index": 3.788, "tauc_gap_ev": 0.956, "bulk_modulus_gpa": 17.595, "shear_modulus_gpa": 7.816, "electronic_dielectric_constant": 12.733, "hse06_gap_between_levels_at_gamma_ev": 0.942, "failures": [], "structure_from_the_learned_potential": {"cubic_cell_side_angstrom": 14.905, "positions_angstrom": {"As": [[5.055, 9.756, 9.79], [0.719, 4.548, 3.685], [13.808, 0.475, 2.858], [9.69, 10.564, 2.153], [6.236, 11.466, 8.494], [11.585, 10.597, 11.296], [8.964, 7.199, 9.855], [13.941, 10.168, 8.376], [12.801, 12.04, 7.201], [13.624, 5.351, 4.879], [6.884, 9.505, 11.398], [5.358, 1.751, 1.453], [12.042, 8.272, 12.039], [13.049, 9.301, 5.2], [5.195, 14.263, 0.797], [14.302, 7.364, 6.128], [5.266, 9.489, 13.233], [4.421, 3.181, 13.016], [14.203, 7.908, 13.236], [5.314, 11.266, 6.238], [13.272, 13.354, 9.226], [10.407, 8.125, 2.453], [6.49, 2.531, 14.267], [2.415, 5.493, 5.206], [13.835, 11.353, 10.595], [1.628, 7.848, 5.218], [12.758, 14.286, 14.168], [14.307, 13.364, 5.752], [12.023, 1.751, 3.9]], "In": [[9.573, 4.512, 3.537], [2.425, 6.001, 11.539], [13.082, 6.204, 9.337], [3.985, 1.163, 9.878], [3.277, 5.082, 1.055], [11.185, 2.446, 0.204], [1.215, 14.598, 7.282], [6.82, 14.639, 12.434], [12.114, 2.484, 7.125], [0.989, 8.755, 1.806], [5.193, 7.578, 8.301], [14.149, 1.566, 10.842], [2.379, 13.655, 3.396], [8.988, 5.891, 13.309], [8.242, 9.057, 5.975], [5.233, 0.887, 5.053], [8.668, 11.694, 13.983], [2.652, 11.355, 0.033], [2.84, 11.158, 7.116]], "Te": [[7.752, 6.447, 7.648], [11.54, 0.074, 5.845], [14.673, 14.238, 12.347], [10.058, 8.506, 13.781], [10.111, 4.997, 10.736], [1.432, 13.744, 0.809], [7.382, 4.711, 0.49], [1.155, 11.548, 4.856], [8.061, 0.018, 5.368], [1.269, 3.758, 12.761], [14.525, 3.866, 6.898], [2.204, 8.479, 7.711], [12.062, 5.314, 2.389], [4.492, 5.617, 3.58], [6.121, 3.636, 5.288], [6.851, 6.753, 11.432], [1.373, 1.995, 8.995], [2.344, 1.084, 4.982], [13.92, 1.827, 0.622], [10.613, 0.585, 13.166], [11.603, 5.127, 14.548], [8.064, 1.847, 11.155], [5.741, 3.437, 10.571], [11.657, 8.902, 8.473], [3.595, 5.309, 9.086], [10.737, 13.982, 9.514], [13.308, 9.396, 2.615], [5.388, 8.743, 5.591], [6.869, 9.909, 0.325], [7.851, 12.293, 11.355], [7.803, 14.295, 0.235], [10.867, 12.255, 3.756], [2.888, 2.325, 0.825], [8.742, 10.664, 8.226], [4.035, 0.308, 12.57], [11.488, 1.735, 9.783], [13.211, 12.816, 2.284], [14.881, 10.209, 14.334], [5.622, 0.091, 7.895], [13.603, 4.142, 11.806], [7.834, 2.076, 7.203], [9.696, 1.814, 2.527], [0.568, 8.036, 10.941], [11.564, 11.674, 13.819], [4.436, 6.107, 13.591], [0.607, 5.93, 1.399], [3.578, 9.63, 2.021], [10.787, 7.915, 5.062], [8.097, 6.907, 3.167], [4.15, 11.779, 12.686], [2.271, 12.864, 9.196], [7.803, 10.968, 3.837], [5.185, 13.339, 3.261], [10.014, 4.155, 6.369]]}}, "structure_relaxed_by_dft": {"cubic_cell_side_angstrom": 15.103, "positions_angstrom": {"As": [[5.108, 9.948, 9.838], [0.737, 4.653, 3.705], [13.956, 0.482, 2.824], [9.827, 10.68, 2.147], [6.416, 11.521, 8.433], [11.741, 10.682, 11.587], [8.992, 7.295, 9.897], [14.137, 10.193, 8.684], [12.943, 11.984, 7.417], [13.857, 5.452, 4.906], [6.985, 9.661, 11.398], [5.387, 1.829, 1.415], [12.311, 8.503, 12.663], [13.311, 9.422, 5.303], [5.233, 14.508, 0.771], [14.569, 7.439, 6.203], [5.449, 9.599, 13.294], [4.367, 3.335, 13.148], [14.606, 8.168, 13.599], [5.434, 11.281, 6.186], [13.428, 13.427, 9.364], [10.653, 8.273, 2.539], [6.465, 2.61, 14.361], [2.429, 5.532, 5.285], [13.972, 11.488, 10.851], [1.704, 7.92, 5.26], [12.955, 14.608, 14.341], [14.42, 13.295, 5.841], [12.196, 1.76, 3.929]], "In": [[9.88, 4.609, 3.662], [2.468, 6.113, 11.708], [12.858, 6.771, 10.638], [3.97, 1.31, 9.978], [3.355, 5.12, 1.139], [11.209, 2.536, 0.183], [1.13, 14.627, 7.354], [6.808, 14.946, 12.426], [12.235, 2.479, 7.155], [1.09, 8.936, 1.907], [5.183, 7.719, 8.374], [14.341, 1.588, 10.805], [2.465, 13.72, 3.448], [9.009, 6.029, 13.55], [8.286, 8.929, 5.886], [5.313, 0.806, 5.203], [8.752, 12.113, 13.959], [2.823, 11.516, 0.054], [2.979, 11.257, 7.189]], "Te": [[7.718, 6.379, 7.8], [11.776, 0.038, 5.862], [14.839, 14.561, 12.492], [9.862, 8.714, 14.015], [10.316, 5.207, 10.933], [1.547, 13.9, 0.844], [7.427, 4.693, 0.471], [1.242, 11.617, 4.943], [8.148, 0.066, 5.467], [1.242, 3.843, 12.816], [14.659, 3.869, 6.864], [2.191, 8.587, 7.768], [12.37, 5.273, 2.456], [4.538, 5.588, 3.704], [6.113, 3.618, 5.536], [6.934, 6.864, 11.526], [1.332, 1.957, 8.953], [2.386, 0.922, 5.084], [13.958, 1.81, 0.526], [10.771, 0.628, 13.302], [11.624, 5.244, 14.816], [8.124, 2.021, 11.304], [5.648, 3.627, 10.699], [12.021, 8.589, 8.596], [3.568, 5.432, 9.209], [10.94, 14.166, 9.612], [13.598, 9.604, 2.724], [5.406, 8.734, 5.601], [7.276, 9.951, 0.067], [7.868, 12.564, 11.327], [7.833, 14.602, 0.095], [10.966, 12.428, 3.724], [2.888, 2.372, 0.807], [8.811, 10.546, 8.168], [4.008, 0.376, 12.644], [11.631, 1.737, 9.858], [13.377, 13.038, 2.321], [0.087, 10.507, 14.612], [5.668, 0.092, 8.118], [13.751, 4.204, 11.881], [7.833, 2.05, 7.357], [9.821, 1.888, 2.589], [0.622, 8.208, 11.213], [11.619, 11.876, 13.994], [4.472, 6.124, 13.807], [0.708, 6.095, 1.428], [3.709, 9.748, 2.025], [11.056, 8.039, 5.119], [8.351, 7.009, 3.205], [4.469, 11.979, 12.998], [2.416, 13.01, 9.244], [7.978, 11.04, 3.911], [5.291, 13.532, 3.224], [10.116, 4.173, 6.469]]}}, "run_times": ["melt and quench on a learned NEP in LAMMPS, and an anneal on PET-MAD-S 1.6, 6 runs (98 to 102 atoms): 932 to 1,314 s each on 4 vCPUs (AMD EPYC).", "r²SCAN+rVV10 relaxation in VASP, 6 runs (98 to 102 atoms): 982 to 2,894 s each on 16 vCPUs (AMD EPYC, Intel Xeon).", "r²SCAN response to a field in VASP, 4 runs (98 to 102 atoms): 1,472 to 3,027 s each on 16 vCPUs (AMD EPYC, Intel Xeon).", "r²SCAN+rVV10 force constants in VASP, 4 runs (98 to 102 atoms): 721 to 1,055 s each on 16 vCPUs (AMD EPYC, Intel Xeon).", "r²SCAN+rVV10 elastic constants in VASP, with no result: 1,414 s on 16 vCPUs (AMD EPYC).", "HSE06 levels in VASP, 4 runs (98 to 102 atoms): 153 to 259 s each on 16 vCPUs (AMD EPYC, Intel Xeon).", "r²SCAN optical spectrum in VASP, 4 runs (98 to 102 atoms): 486 to 847 s each on 16 vCPUs (AMD EPYC).", "r²SCAN+rVV10 elastic constants in VASP, 5 runs (98 to 102 atoms): 887 to 1,939 s each on 16 vCPUs (AMD EPYC)."]}